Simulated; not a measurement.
{"formula": "YMg2Au3", "space_group": "P-3m1", "property": "relaxed structure and formation energy", "method": {"name": "r²SCAN", "program": "our DFT code", "known_error": "On alloys and other crystals with few anions or none in our tests, it missed measured formation enthalpies by 0.05 eV per atom and volumes by 1.5% on average. Its competing phases and elements may have used any of our builds. Put on one zero, their energies agreed within 0.13 meV per atom in nine of ten, but about one magnetic run in fifty ended in another state."}, "notes": ["A learned potential took the relaxation's first steps, and DFT finished it. No distortion of lower symmetry was looked for, except any that an order of spins or orbitals brings, so the crystal may be unstable against one.", "The values with spin–orbit coupling rest on a further run, with no atom moved. All the others leave it out. In our tests on six compounds, our DFT code and VASP differed by 0.01 eV per atom on average in the coupling's effect on the formation energy.", "The hull is built from a list of measured and predicted phases of these elements, in the same method. Most of those were relaxed by a learned potential and then loosely by DFT, which in a few left the potential's cell as it was.", "In our tests the cohesive energies of 22 transition metals missed by 0.4 eV per atom on average, and a compound carries its elements' errors in proportion.", "The states at the Fermi level are averaged over about 0.1 eV.", "A label such as Mg1 counts that element's sites, in the structure's order.", "The formation energy is relative to hcp Y (ferromagnetic in r²SCAN, unlike the real metal; the moments lower that metal by about 40 meV per Y atom), hcp Mg and fcc Au.", "Our list of phases has no other structure of this formula, so none was compared."], "values": {"formation_energy_eV_per_atom": -0.73, "energy_above_hull_meV_per_atom": 19, "cohesive_energy_eV_per_atom": 3.7, "band_gap_eV": 0.0, "states_at_fermi_level_per_eV_per_atom": 0.41, "unenhanced_sommerfeld_coefficient_mJ_per_K2_per_mol_of_atoms": 0.97, "density_g_per_cm3": 10.21, "volume_Å3_per_atom": 19.74, "magnetic_order": "none", "formation_energy_with_spin_orbit_eV_per_atom": -0.747, "band_gap_with_spin_orbit_eV": 0.0, "states_at_fermi_level_with_spin_orbit_per_eV_per_atom": 0.41, "dimensions_of_bonding": 3, "is_polar": false, "nearest_neighbours_Å": {"Mg–Au": 2.74, "Y–Au": 2.96}, "neighbours": {"Y": "8 Au at 2.96 to 3.09 Å and 6 Mg (3 at 3.47 and 3 at 3.48 Å)", "Mg1": "8 Au (6 at 2.82 and 2 at 3.50 Å) and 6 Y at 3.47 Å", "Mg2": "8 Au (2 at 2.74 and 6 at 2.88 Å) and 6 Mg at 3.29 Å", "Mg3": "8 Au (7 at 2.84 to 2.86 and 1 at 3.57 Å), 3 Mg at 3.29 Å and 3 Y at 3.48 Å", "Au1": "5 Mg (1 at 2.74, 3 at 2.84 and 1 at 3.50 Å), 3 Y at 3.01 Å and 3 Au at 3.23 Å", "Au2": "7 Mg (3 at 2.85, 1 at 2.86 and 3 at 2.88 Å), 1 Y at 3.09 Å and 6 Au (3 at 3.23 and 3 at 3.34 Å)", "Au3": "4 Mg (3 at 2.82 and 1 at 3.57 Å), 4 Y (1 at 2.96 and 3 at 3.04 Å) and 3 Au at 3.13 Å"}, "lowest_mixture_of_other_formulas": [{"formula": "YMgAu2", "space_group": "P6_3/mmc", "share_of_atoms": 0.667, "formation_energy_eV_per_atom": -0.819, "structure_is_from": "OQMD"}, {"formula": "MgAu", "space_group": "Pm-3m", "share_of_atoms": 0.333, "formation_energy_eV_per_atom": -0.61, "structure_is_from": "the Materials Project"}], "energy_above_that_mixture_meV_per_atom": 19}, "structure": {"cell": {"a": 4.683, "c": 12.476}, "sites": [["Y", "2d", "1/3", "2/3", 0.174], ["Mg", "1a", 0, 0, 0], ["Mg", "1b", 0, 0, 0.5], ["Mg", "2d", "1/3", "2/3", 0.6508], ["Au", "2c", 0, 0, 0.2802], ["Au", "2d", "1/3", "2/3", 0.4214], ["Au", "2d", "1/3", "2/3", 0.937]], "relaxed_in": "r²SCAN", "before_relaxation": {"source": "a calculated one from the Alexandria database", "space_group": "P-3m1", "cell": {"a": 4.751, "c": 12.407}, "sites": [["Y", "2d", "1/3", "2/3", 0.1741], ["Mg", "1a", 0, 0, 0], ["Mg", "1b", 0, 0, 0.5], ["Mg", "2d", "1/3", "2/3", 0.6551], ["Au", "2c", 0, 0, 0.2766], ["Au", "2d", "1/3", "2/3", 0.4217], ["Au", "2d", "1/3", "2/3", 0.9315]]}}, "notes_on_the_results": {"notes": ["The relaxed crystal is itself among the listed phases, one from Alexandria.", "No lower state came from starting with parallel or opposed spins."]}, "run_times": {"relaxation_and_ground_state": ["The learned potential PET-MAD, first guess at the structure, which DFT may not use (12 atoms): 11 s on 4 vCPUs (AMD EPYC).", "Our DFT code, r²SCAN single point, 8 runs (12 atoms): from 10 s (144 k-points, light settings) to 23 s (144 k-points, spin-polarised, light settings) on 4 vCPUs (AMD EPYC), summing to 2.2 min.", "Our DFT code, r²SCAN single point, 4 runs (24 atoms, spin-polarised, light settings): from 15 s to 33 s (both of those: 128 k-points) on 16 vCPUs (AMD EPYC), summing to 86 s.", "Our DFT code, r²SCAN relaxation (12 atoms, 192 k-points, 5 steps): 8 s on 16 vCPUs (AMD EPYC).", "Our DFT code, r²SCAN single point with band energies (12 atoms, 243 k-points, bands at 111 k-points): 15 s on 16 vCPUs (AMD EPYC).", "Our DFT code, r²SCAN single point with density of states (12 atoms, 72 k-points, 576-point k-mesh for the density of states): 18 s on 4 vCPUs (AMD EPYC).", "Our DFT code, r²SCAN+SOC single point with density of states (12 atoms, 72 k-points, 576-point k-mesh for the density of states): 22 s on 16 vCPUs (AMD EPYC).", "Together these used 46 vCPU-minutes."]}}